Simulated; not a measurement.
{"formula": "ErMn2", "space_group": "P6_3/mmc", "property": "Bader charges", "method": {"name": "r²SCAN, with Bader's analysis of the density", "program": "our DFT code", "known_error": "In our tests on ten compounds of lanthanides with 4f in the core, our DFT code's charge on the lanthanide was 0.03 to 0.08 e higher than VASP's, and no other element's differed by more."}, "notes": ["Sites are numbered by element in the order of the structure's list, and are given only where an element's atoms differ by 0.05 e or more.", "A range is over the atoms of one site, which the magnetic order or its distortion makes unlike.", "A Bader charge is not an oxidation state: in a salt it's usually smaller, and in an alloy it also counts how the atoms share the space.", "Our own script averages the atoms' charges, and gives any maximum of the density on a bond between two like atoms of a non-metal or metalloid to those atoms.", "Electrons between the atoms, as in an electride, count as an atom's unless the density has a maximum there.", "The remaining notes are on the crystal's structure and ground state.", "A real form can lie above another if it is made at high pressure or temperature. DFT can also misrank two forms, as r²SCAN puts rutile above anatase, and hcp Co above bcc.", "Er is calculated as trivalent, with its 4f electrons held in the core, so their moment and levels are left out. Its PAW file is pslibrary's, regenerated with an added f projector that was set by agreement with VASP.", "r²SCAN can give a metal moments that are too large, or that the real one lacks, and can choose the wrong order.", "r²SCAN's large moments on Mn made several metals' volumes over 5% too large in our tests."], "caution": "The crystal's structure or ground state is in some doubt; see the notes after the results.", "values": {"mean_charges_e": {"Er": 1.29, "Mn": -0.64}, "charges_of_unlike_sites_e": {"Mn1": -0.65, "Mn2": {"from": -0.67, "to": -0.61}}, "mean_basin_volumes_Å3": {"Er": 17.8, "Mn": 20.3}}, "structure": {"cell": {"a": 5.479, "c": 8.979}, "sites": [["Er", "4f", "1/3", "2/3", 0.0622], ["Mn", "2a", 0, 0, 0], ["Mn", "6h", 0.8322, 0.6644, 0.25]], "relaxed_in": "r²SCAN", "starting_structure": "a measured one from the Crystallography Open Database"}, "ground_state": {"method": "r²SCAN", "program": "our DFT code", "energy_above_hull_meV_per_atom": 11, "magnetic_order_without_4f_moments": "antiferromagnetic"}, "notes_on_the_results": {"notes": ["The remaining notes are on the crystal's structure and ground state.", "Its volume ends 12% larger than in the measured structure from which it began, which is beyond the usual error.", "The crystal lies 11 meV per atom above another structure of this formula, one from the Materials Project in space group Fd-3m.", "A non-collinear magnetic order, of which none was calculated, is likely to be lower.", "In its magnetic order, a distortion strains the crystal by up to 0.5% and shifts atoms by up to 0.10 Å, which is averaged out in the structure that is given."]}, "run_times": {"this_property": ["Our DFT code, r²SCAN single point with Bader charges (24 atoms, 300 k-points, spin-polarised): 5.1 min on 16 vCPUs (AMD EPYC)."]}}